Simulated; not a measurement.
{"formula": "TaCoB2", "space_group": "Pnma", "property": "surface energy and work function", "of": {"face": "(1 0 0)", "termination": "Co, with Ta at 0.76 Å beneath it as cut"}, "method": {"name": "r²SCAN on a slab", "program": "dft", "known_error": "In our r²SCAN tests, work functions were 0.2 eV too low on average and up to 0.7 (37 faces of 16 crystals), and five elements' mean surface energies within 21% of measurement; compounds' are untested."}, "notes": ["The slab has no spin, so any moment that Co would take up at the face is left out.", "The surface stress is rough: in our test on one face of a metal, it went from 0.8 to 1.9 N/m with the mesh and the thickness.", "The cut parts a slightly buckled plane of atoms, and a face that ends in the whole plane can have very different values.", "The cut breaks 23.6 Ta–B (2.39 to 2.44 Å), 15.7 Co–B (2.02 to 2.09 Å), 15.7 Ta–Co (2.70 Å), 7.9 Co–Co (2.42 Å) and 7.9 Ta–Ta (3.12 Å) bonds per nm², for the two new faces together.", "The slab is bare and stoichiometric. A learned potential (PET-OMat) chose its cut and starting positions, from which r²SCAN relaxed it. A reconstruction may have been missed, and no other thickness was tried.", "The values leave out spin–orbit coupling.", "The remaining notes are on the crystal's structure and ground state.", "r²SCAN puts the magnetic metals Cr, Fe and Co too low in energy beside many of their compounds, so one that has been made can seem unstable, most of all where that element is among its competing phases."], "structure": {"cell": {"a": 5.902, "b": 3.141, "c": 8.107}, "sites": [["Ta", "4c", 0.1372, 0.25, 0.1325], ["Co", "4c", 0.4919, 0.25, 0.8863], ["B", "4c", 0.1641, 0.25, 0.8293], ["B", "4c", 0.232, 0.25, 0.4246]], "relaxed_in": "r²SCAN", "starting_structure": "a calculated one from the Materials Project", "slab": {"atoms": 32, "thickness_A": 11.8, "surface_cell": {"a": 3.14, "b": 8.11, "gamma": 90.0}}}, "values": {"surface_energy_J_per_m2": 3.56, "work_function_eV": 4.24, "tensile_surface_stress_averaged_over_directions_N_per_m": 4.8, "outer_atoms_move_out_from_slab_middle_A": {"Co": -0.04}}, "ground_state": {"method": "r²SCAN", "program": "dft", "energy_above_hull_meV_per_atom": 18, "magnetic_order": "none"}, "notes_on_the_results": {"notes": ["The remaining notes are on the crystal's structure and ground state.", "The crystal lies 18 meV per atom above another structure of this formula, one from our own calculations in space group Pnma too but with its atoms arranged differently."]}, "run_times": {"this_property": ["The learned potential PET-OMat, first guess at the structure, which DFT may not use (16 atoms): 8 s on 4 vCPUs (Intel Xeon).", "The learned potential PET-OMat, screening and relaxations of candidate slabs, 5 runs: from 41 s (at most 112 atoms, 1 face) to 2.9 min (at most 112 atoms, 13 faces) on 16 vCPUs (AMD EPYC), summing to 7.7 min.", "r²SCAN relaxation in a fixed cell (32 atoms, 84 k-points, cell with vacuum, 5 steps): 2.2 min on 4 vCPUs (Intel Xeon 6975P-C).", "r²SCAN relaxation in a fixed cell, 2 runs (cell with vacuum): 32 s (32 atoms, 60 k-points, 6 steps) and 46 s (48 atoms, 48 k-points, 5 steps) on 16 vCPUs (AMD EPYC).", "r²SCAN single point, 2 runs: 88 s (16 atoms, 1,440 k-points) and 4.5 min (32 atoms, 180 k-points, cell with vacuum) on 4 vCPUs (Intel Xeon).", "r²SCAN single point, 4 runs: from 17 s (16 atoms, 1,386 k-points) to 62 s (48 atoms, 108 k-points, cell with vacuum) on 16 vCPUs (AMD EPYC), summing to 2.3 min.", "Together these used 3.6 vCPU-hours.", "These runs were for 3 cuts of its faces together."]}}